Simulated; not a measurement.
{"guest": "In", "face": "Al₃Ti(110)", "about": "In in place of Al, from the face inwards. That bears on whether it gathers at the face of a growing film of Al3Ti, or is buried in it. The face was cut from the crystal with a = 3.83, c = 8.61 Å, with Al outermost.", "method": "Plane-wave PAW DFT in VASP 6.6.1, with its usual datasets at 450 eV. rev-vdW-DF2 made the structures, from the proposals of the learned potential PET-MAD. RPBE, BEEF-vdW and r²SCAN+rVV10 are single points on those, with all lengths scaled to each one's own lattice. The face is an ideal one, in a small cell with no other defect, and energies are electronic unless they say otherwise. The slab is Al42Ti12, 10.8 Å thick with its lowest 18 atoms held, in a cell of 0.70 nm² by 24.3 Å. Its k-mesh is 3×3 for structures and 4×4 shifted for energies, which are extrapolated from a Gaussian smearing of 0.2 eV, and have a dipole correction. The slab's runs have no spin, and each state was tested for a magnet from one start in rev-vdW-DF2. Against rev-vdW-DF2's, lengths are +1.0% in RPBE, +0.1% in BEEF-vdW, -0.4% in r²SCAN+rVV10. The guest is counted from InH3 less 3/2 H2, in the gas, and the atom that it replaces from solid Al, which needn't be in equilibrium with this compound.", "search": "One Al atom was replaced in each of 4 of its planes, which belong to 2 unlike sublattices. Energies are compared within each. At each site, PET-MAD relaxed 32 starts up to 1.5 Å off the site, and DFT the lowest one or two that stayed within 2.4 Å of it and left the other atoms on theirs. Any structure in which whole planes of the film had slid was set aside, even if lower, since these values are for the unfaulted film. The guest may be lower between the atoms, on top of the face, or where a neighbour has filled the site, none of which is sought here, and nor is any barrier.", "known_errors": ["Our check against measurements, mostly quoted ones, had only lone atoms in pure metals, with no halogen and only two on a lattice site. It added the interstitials' zero-point energies. For the deepest H's energy against the enthalpy of solution in the bulk, in 14 cases (H), rev-vdW-DF2 was off by a mean 0.11 eV (24% of their mean size), and by 21% in the changes between them, which met our mark. The first figure is 42% in RPBE, 52% in BEEF-vdW and 23% in r²SCAN+rVV10. For the face's state against the deepest, beside the enthalpy of segregation, in 15 cases (C, S, Si and H), rev-vdW-DF2 was off by a mean 0.29 eV (23% of their mean size), and by 56% in the changes between them, which missed our mark. The first figure is 25% in RPBE, 25% in BEEF-vdW and 30% in r²SCAN+rVV10. Those on a lattice site were off by 0.70 eV (50%) and 0.75 eV (79%), against measurements that we had marked beforehand as weak.", "In random samples, the differences between a case's states and tops moved by a mean 0.01 eV (1% of their mean size) and at most 0.10 eV, in 174 cases, with two more k-points each way in rev-vdW-DF2. Lone atoms' formation energies then moved by a mean 0.01 eV (1% of their mean size) and at most 0.14 eV, in 171 cases. The Bader charges' grid wasn't tested.", "Our DFT code, a second code with its own datasets, differed on the energies between states and tops by a mean 0.02 eV (1% of their mean size) and at most 0.14 eV, in 122 cases, and in r²SCAN+rVV10 by a mean 0.02 eV (1% of their mean size) and at most 0.15 eV, in 122 cases. It didn't repeat the formation energies.", "On lattice sites, a larger slab moved those differences in rev-vdW-DF2 by a mean 0.11 eV (13% of their mean size) and at most 0.53 eV, in 18 cases, and the formation energies by a mean 0.09 eV (5% of their mean size) and at most 0.59 eV, in 20 cases.", "Between the atoms, a larger slab moved those differences in rev-vdW-DF2 by a mean 0.08 eV (4% of their mean size) and at most 0.37 eV, in 9 cases, and the formation energies by a mean 0.05 eV (4% of their mean size) and at most 0.20 eV, in 9 cases.", "With three times the starts, on the same potential, 1 of 119 states and 1 of 15 tops were new or over 0.05 eV lower."], "sites": [{"site_under_the_outermost_atoms_Å": 0.0, "sublattice": "A", "the_guest_lies": "in the site", "formation_energy_eV": {"rev-vdW-DF2": -2.11, "RPBE": -1.73, "BEEF-vdW": -2.0, "r²SCAN+rVV10": -2.13, "range": "0.40 eV, 20% of their mean size", "signs": "agree"}, "energy_over_that_at_5.4_Å_eV": {"rev-vdW-DF2": -0.75, "RPBE": -0.87, "BEEF-vdW": -0.93, "r²SCAN+rVV10": -0.8, "range": "0.18 eV, 21% of their mean size", "signs": "agree"}, "in_rev-vdW-DF2": {"move_off_the_site_Å": 0.29, "height_over_the_clean_face's_outermost_atoms_Å": 0.29, "nearest_neighbours_Å": {"Al": [2.78, 2.78, 2.91, 2.94, 2.94], "Ti": [2.99, 2.99]}, "bader_charge_e": -0.56, "largest_move_of_a_film_atom_Å": 0.06, "it_and_its_neighbours_Å": "In 0.00 0.00 0.29; Al -2.45 -1.28 -0.01; Al 2.45 1.28 -0.01; Al 0.00 0.00 -2.61; Al 2.22 -1.27 -1.14; Al -2.22 1.28 -1.14; Ti -0.19 -2.55 -1.25; Ti 0.19 2.56 -1.25"}}, {"site_under_the_outermost_atoms_Å": 1.1, "sublattice": "B", "the_guest_lies": "in the site", "formation_energy_eV": {"rev-vdW-DF2": -1.63, "RPBE": -1.18, "BEEF-vdW": -1.41, "r²SCAN+rVV10": -1.61, "range": "0.45 eV, 31% of their mean size", "signs": "agree"}, "energy_over_that_at_4.0_Å_eV": {"rev-vdW-DF2": -0.39, "RPBE": -0.43, "BEEF-vdW": -0.45, "r²SCAN+rVV10": -0.42, "range": "0.06 eV, 14% of their mean size", "signs": "agree"}, "in_rev-vdW-DF2": {"move_off_the_site_Å": 0.29, "height_over_the_clean_face's_outermost_atoms_Å": -0.82, "nearest_neighbours_Å": {"Ti": [2.77, 2.77, 3.2], "Al": [2.79, 2.79, 2.79, 2.79, 3.15, 3.15, 3.15, 3.15]}, "bader_charge_e": -0.8, "largest_move_of_a_film_atom_Å": 0.13, "it_and_its_neighbours_Å": "In 0.00 0.00 -0.82; Ti 2.42 1.28 -1.24; Ti -2.42 -1.28 -1.24; Al 0.16 2.65 0.03; Al 2.28 -1.36 0.03; Al -0.16 -2.65 0.03; Al -2.29 1.36 0.03; Al -2.22 1.27 -2.65; Al -0.19 -2.55 -2.65; Al 2.22 -1.27 -2.65; Al 0.19 2.55 -2.65; Ti 0.00 0.00 -4.02"}}, {"site_under_the_outermost_atoms_Å": 4.0, "sublattice": "B", "the_guest_lies": "in the site", "formation_energy_eV": {"rev-vdW-DF2": -1.24, "RPBE": -0.74, "BEEF-vdW": -0.96, "r²SCAN+rVV10": -1.19, "range": "0.50 eV, 48% of their mean size", "signs": "agree"}, "in_rev-vdW-DF2": {"move_off_the_site_Å": 0.05, "height_over_the_clean_face's_outermost_atoms_Å": -3.91, "nearest_neighbours_Å": {"Ti": [2.77, 2.77, 2.78, 2.79], "Al": [2.9, 2.9, 2.9, 2.9, 2.95, 2.95, 2.95, 2.95]}, "bader_charge_e": -0.77, "largest_move_of_a_film_atom_Å": 0.13, "it_and_its_neighbours_Å": "In 0.00 0.00 -3.91; Ti 2.45 1.30 -4.01; Ti -2.45 -1.29 -4.01; Ti 0.00 0.00 -6.69; Ti 0.00 0.00 -1.12; Al -0.19 -2.58 -2.60; Al 2.24 -1.30 -2.60; Al -2.24 1.30 -2.60; Al 0.18 2.58 -2.60; Al 2.23 -1.29 -5.36; Al 0.19 2.57 -5.36; Al -0.19 -2.57 -5.36; Al -2.23 1.29 -5.36"}}, {"site_under_the_outermost_atoms_Å": 5.4, "sublattice": "A", "the_guest_lies": "in the site", "formation_energy_eV": {"rev-vdW-DF2": -1.36, "RPBE": -0.86, "BEEF-vdW": -1.07, "r²SCAN+rVV10": -1.33, "range": "0.50 eV, 43% of their mean size", "signs": "agree"}, "in_rev-vdW-DF2": {"move_off_the_site_Å": 0.04, "height_over_the_clean_face's_outermost_atoms_Å": -5.31, "nearest_neighbours_Å": {"Al": [2.77, 2.77, 2.77, 2.77, 2.94, 2.94, 2.95, 2.95], "Ti": [2.9, 2.9, 2.9, 2.9]}, "bader_charge_e": -1.04, "largest_move_of_a_film_atom_Å": 0.11, "it_and_its_neighbours_Å": "In 0.00 0.00 -5.31; Al 0.00 0.00 -8.08; Al 2.45 1.30 -5.34; Al -2.45 -1.30 -5.34; Al 0.00 0.00 -2.54; Ti -0.19 -2.56 -3.98; Ti 0.19 2.56 -3.98; Ti 2.23 -1.28 -6.65; Ti -2.23 1.28 -6.65; Al 2.24 -1.31 -3.92; Al -2.24 1.31 -3.92; Al -0.18 -2.59 -6.73; Al 0.18 2.59 -6.73"}}], "doubts": ["Some of these results are doubtful; see the notes after them."], "notes_on_the_results": {"doubts": ["The state at 4.0 Å wasn't fully relaxed, and has a force of 0.05 eV/Å."]}, "run_times": ["rev-vdW-DF2 single points on a crystal at several volumes in VASP, 2 runs (1 to 4 atoms): 364 to 546 s each on 16 vCPUs (AMD EPYC).", "RPBE single points on a crystal at several volumes in VASP, 2 runs (1 to 4 atoms): 19 to 60 s each on 16 vCPUs (AMD EPYC).", "BEEF-vdW single points on a crystal at several volumes in VASP, 2 runs (1 to 4 atoms): 347 to 553 s each on 16 vCPUs (AMD EPYC).", "r²SCAN+rVV10 single points on a crystal at several volumes in VASP, 2 runs (1 to 4 atoms): 100 to 242 s each on 16 vCPUs (AMD EPYC).", "a search with the learned potential PET-MAD, 5 runs (54 atoms): 29 to 45 s each on 16 vCPUs (AMD EPYC).", "rev-vdW-DF2 relaxation of a slab in VASP, with the learned potential PET-MAD choosing the steps, 6 runs (54 atoms): 550 to 2,424 s each on 16 vCPUs (AMD EPYC).", "rev-vdW-DF2 single point on a slab in VASP, with Bader's charges by critic2, 5 runs (54 atoms): 844 to 1,061 s each on 16 vCPUs (AMD EPYC, Intel Xeon).", "RPBE, BEEF-vdW and r²SCAN+rVV10 single points on a slab in VASP, 5 runs (54 atoms): 1,698 to 4,647 s each on 16 vCPUs (AMD EPYC, Intel Xeon).", "rev-vdW-DF2 test for spin in VASP, 5 runs (54 atoms): 953 to 2,533 s each on 16 vCPUs (AMD EPYC).", "rev-vdW-DF2 relaxation of a molecule, and its single points in four functionals, in VASP, 2 runs (2 to 4 atoms): 132 to 344 s each on 16 vCPUs (AMD EPYC)."]}